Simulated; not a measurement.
{"formula": "ZnGeN2", "space_group": "P2_1/c", "property": "surface energy and band edges", "of": {"face": "(2 1 0)", "termination": "N, with GeN (out of ZnGeN2) at 0.57 Å, Zn (out of ZnGe) at 1.08 Å, Ge (out of ZnGe) at 1.19 Å, ZnN (out of ZnGeN2) at 1.73 Å and N at 2.33 Å beneath it as cut"}, "method": {"name": "r²SCAN on a slab, with HSE06 for the band edges that are marked so", "program": "dft", "known_error": "In our tests on ten faces, ionisation energies were on average 0.4 eV off in HSE06 and 0.8 in r²SCAN, and up to 1.1 and 1.7 too low (MgO), and seven faces' affinities 0.3 and 0.4 eV off on average, and up to 0.9 and 1.2; the surface energy is untested."}, "notes": ["The band edges are the crystal's own, and leave out the face's states in the gap.", "The cut isn't flat, but goes round some atoms.", "The cut breaks 13.2 Zn–N (2.08 Å) and 2.6 Ge–N (1.87 Å) bonds per nm², for the two new faces together.", "The slab is bare and stoichiometric. A learned potential (PET-OMat) chose its cut and starting positions, from which r²SCAN relaxed it, with its middle held. A reconstruction may have been missed.", "The remaining notes are on the crystal's structure and ground state.", "The gap in r²SCAN is typically 20 to 30% too narrow, by our tests."], "structure": {"cell": {"a": 5.477, "b": 6.381, "c": 5.47, "beta": 91.22}, "sites": [["Zn", "4e", 0.1751, 0.1325, 0.4063], ["Ge", "4e", 0.3327, 0.6373, 0.4156], ["N", "4e", 0.2038, 0.6468, 0.101], ["N", "4e", 0.3206, 0.1218, 0.0766]], "relaxed_in": "r²SCAN", "starting_structure": "a calculated one from the Alexandria database", "slab": {"atoms": 112, "thickness_A": 17.6, "surface_cell": {"a": 5.47, "b": 13.89, "gamma": 90.5}}}, "values": {"surface_energy_J_per_m2": 1.47, "ionisation_energy_eV": 6.94, "electron_affinity_eV": 4.88, "ionisation_energy_hse06_eV": 7.53, "electron_affinity_hse06_eV": 4.49, "gap_at_face_eV": 0.97, "filled_surface_states_above_valence_top_eV": 1.09, "tensile_surface_stress_averaged_over_directions_N_per_m": -0.6, "outer_atoms_move_out_from_slab_middle_A": {"N": -0.12}}, "ground_state": {"method": "r²SCAN", "program": "dft", "energy_above_hull_meV_per_atom": 81, "magnetic_order": "none"}, "notes_on_the_results": {"notes": ["The remaining notes are on the crystal's structure and ground state.", "The crystal lies 81 meV per atom above another structure of this formula, a measured one (COD 1528213) in space group Pna2_1."]}, "run_times": {"this_property": ["The learned potential PET-OMat, first guess at the structure, which DFT may not use (16 atoms): 9 s on 4 vCPUs (AMD EPYC).", "The learned potential PET-OMat, screening and relaxations of candidate slabs, 3 runs (at most 128 atoms): from 36 s (1 face) to 6.4 min (15 faces) on 16 vCPUs (AMD EPYC), summing to 8.1 min.", "r²SCAN relaxation in a fixed cell, 6 runs (cell with vacuum): from 9 s (32 atoms, 9 k-points, 4 steps) to 67 s (80 atoms, 6 k-points, 6 steps) on 16 vCPUs, summing to 2.5 min.", "r²SCAN single point, 6 runs: from 17 s (16 atoms, 80 k-points) to 57 s (32 atoms, 16 k-points, cell with vacuum) on 4 vCPUs (Intel Xeon), summing to 2.9 min.", "r²SCAN single point, 6 runs (cell with vacuum): from 8 s (32 atoms, 16 k-points) to 40 s (112 atoms, 8 k-points) on 16 vCPUs (AMD EPYC), summing to 2.1 min.", "r²SCAN single point with band energies, 3 runs (cell with vacuum): from 19 s (48 atoms, 16 k-points, bands at 22 k-points) to 92 s (112 atoms, 8 k-points, bands at 22 k-points) on 16 vCPUs (AMD EPYC), summing to 2.3 min.", "r²SCAN single point with band energies, 2 runs (16 atoms, bands at 1 k-point): 10 s (40 k-points) and 11 s (54 k-points) on 4 vCPUs (Intel Xeon).", "HSE06 single point with band energies (16 atoms, 54 k-points, bands at 1 k-point): 28 s on 16 vCPUs (Intel Xeon).", "HSE06 single point, 3 runs (cell with vacuum): from 24 s (32 atoms, 6 k-points) to 1.9 min (80 atoms, 3 k-points) on 16 vCPUs, summing to 3.0 min.", "Together these used 5.2 vCPU-hours.", "These runs were for 3 cuts of its faces together."]}}